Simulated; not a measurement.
{"formula": "Ca4Te3", "space_group": "R-3m", "property": "Bader charges", "method": {"name": "r²SCAN+rVV10, with Bader's analysis of the density", "program": "our DFT code", "known_error": "In our tests on over 100 crystals, our DFT code's and VASP's mean charges of an element differed by 0.01 e in the median, and by about 0.3 e at most, in perchlorates, where our DFT code's match a calculation with all the electrons."}, "notes": ["Sites are numbered by element in the order of the structure's list, and are given only where an element's atoms differ by 0.05 e or more.", "A Bader charge is not an oxidation state: in a salt it's usually smaller, and in an alloy it also counts how the atoms share the space.", "Our own script averages the atoms' charges, and gives any maximum of the density on a bond between two like atoms of a non-metal or metalloid to those atoms.", "Electrons between the atoms, as in an electride, count as an atom's unless the density has a maximum there.", "The values leave out spin–orbit coupling."], "values": {"mean_charges_e": {"Ca": 1.14, "Te": -1.52}, "charges_of_unlike_sites_e": {"Ca1": 0.82, "Ca2": 1.46, "Te1": -1.48, "Te2": -1.55}, "mean_basin_volumes_Å3": {"Ca": 23.2, "Te": 49.6}}, "structure": {"cell": {"a": 4.407, "c": 43.092}, "sites": [["Ca", "6c", 0, 0, 0.1297], ["Ca", "6c", 0, 0, 0.3763], ["Te", "3a", 0, 0, 0], ["Te", "6c", 0, 0, 0.2469]], "relaxed_in": "r²SCAN+rVV10", "starting_structure": "a calculated one from the Alexandria database"}, "ground_state": {"method": "r²SCAN+rVV10", "program": "our DFT code", "energy_above_hull_meV_per_atom": 70, "magnetic_order": "none"}, "run_times": {"this_property": ["Our DFT code, r²SCAN+rVV10 single point with Bader charges (7 atoms, 432 k-points): 22 s on 4 vCPUs (Intel Xeon)."]}}